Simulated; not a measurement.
{"formula": "C16H12N8Zn", "space_group": "C2/c", "property": "relaxed structure and formation energy", "method": {"name": "r²SCAN+rVV10", "program": "dft", "known_error": "On molecular and organic crystals with hydrogen in our tests, none with a Hubbard U, it put 14 formation energies 0.1 eV per atom below their measured enthalpies, and made volumes 5% too small, on average. Its competing phases and elements may have used any of our builds. Put on one zero, their energies agreed within 0.13 meV per atom in nine of ten, but about one magnetic run in fifty ended in another state."}, "notes": ["The hull is built from a list of measured and predicted phases of these elements, in the same method. Most of those were relaxed by a learned potential and then loosely by DFT, which in a few left the potential's cell as it was.", "The formation energy leaves out zero-point energy, which matters with so much hydrogen.", "An organic compound can lie far above the hull and still keep, since its bonds change only over high barriers.", "The groups are judged by their atoms' distances, and leave out bonds to metals.", "A label such as C1 counts that element's sites, in the structure's order.", "The formation energy is relative to hcp Zn, graphite, N₂ molecules and H₂ molecules.", "Our list of phases has no other structure of this formula, so none was compared.", "The gap in r²SCAN+rVV10 is typically 20 to 30% too narrow, by our tests."], "caution": "Some of these results are doubtful; see the notes after them.", "values": {"formation_energy_eV_per_atom": 0.049, "energy_above_hull_meV_per_atom": 239, "cohesive_energy_eV_per_atom": 5.12, "band_gap_eV": 3.86, "gap_is_direct": true, "least_direct_gap_eV": 3.86, "density_g_per_cm3": 1.55, "volume_Å3_per_atom": 11.06, "magnetic_order": "none", "covalent_groups_of_non_metals_per_formula_unit": {"C2N3": 2, "C12H12N2": 1}, "dimensions_of_bonding": 1, "is_polar": false, "nearest_neighbours_Å": {"C–H": 1.08, "C–N": 1.17, "C–C": 1.38, "Zn–N": 2.11}, "neighbours": {"Zn": "6 N (2 at 2.11, 2 at 2.15 and 2 at 2.16 Å) [ZnN₆ octahedron]", "C1 and C5": "2 N at 1.17 to 1.29 Å (173 to 175° apart)", "C2": "2 H at 1.09 and 1.10 Å (107° apart) and 2 C at 1.50 and 1.55 Å (C–C–C 114°)", "C3": "3 C (1 at 1.39, 1 at 1.40 and 1 at 1.50 Å)", "C4 and C7": "1 H at 1.08 Å and 2 C at 1.38 to 1.40 Å (C–C–C 119 to 120°)", "C6 and C8": "1 H at 1.08 to 1.09 Å, 1 N at 1.34 Å and 1 C at 1.38 Å (N–C–C 123°)", "N1": "2 C at 1.29 Å (123° apart)", "N2 and N3": "1 C at 1.17 Å and 1 Zn at 2.15 to 2.16 Å (C–N–Zn 130 to 162°)", "N4": "2 C at 1.34 Å (118° apart) and 1 Zn at 2.11 Å", "H1, H2, H3, H4, H5 and H6": "1 C at 1.08 to 1.10 Å"}, "lowest_mixture_of_other_formulas": [{"formula": "C", "share_of_atoms": 0.365}, {"formula": "C3H6N6", "space_group": "P2_1/c", "share_of_atoms": 0.338, "formation_energy_eV_per_atom": -0.23}, {"formula": "Zn(NH2)2", "space_group": "I4_1/acd", "share_of_atoms": 0.189, "formation_energy_eV_per_atom": -0.384, "structure_is_from": "the Materials Project"}, {"formula": "NH3", "space_group": "P2_13", "share_of_atoms": 0.108, "formation_energy_eV_per_atom": -0.365, "structure_is_from": "the Materials Project"}], "energy_above_that_mixture_meV_per_atom": 239}, "structure": {"cell": {"a": 15.065, "b": 9.754, "c": 12.671, "beta": 118.46}, "sites": [["Zn", "4c", 0.25, 0.25, 0], ["C", "8f", 0.0392, 0.1646, 0.9513], ["C", "8f", 0.0575, 0.1693, 0.2725], ["C", "8f", 0.109, 0.2996, 0.334], ["C", "8f", 0.1013, 0.3533, 0.4314], ["C", "8f", 0.1095, 0.1479, 0.721], ["C", "8f", 0.1463, 0.4778, 0.4798], ["C", "8f", 0.1649, 0.3742, 0.2925], ["C", "8f", 0.2076, 0.4982, 0.3457], ["N", "8f", 0.0459, 0.1054, 0.6148], ["N", "8f", 0.1173, 0.2124, 1.0188], ["N", "8f", 0.1726, 0.1749, 0.8176], ["N", "8f", 0.1975, 0.4494, 0.937], ["H", "8f", 0.0727, 0.151, 0.1977], ["H", "8f", 0.0593, 0.3, 0.4684], ["H", "8f", 0.09, 0.0829, 0.3345], ["H", "8f", 0.1403, 0.4764, 0.0541], ["H", "8f", 0.1744, 0.336, 0.2182], ["H", "8f", 0.2506, 0.4405, 0.8147]], "relaxed_in": "r²SCAN+rVV10", "before_relaxation": {"source": "a measured one from the Crystallography Open Database", "space_group": "C2/c", "cell": {"a": 16.519, "b": 9.643, "c": 12.942, "beta": 123.15}, "sites": [["Zn", "4c", 0.25, 0.25, 0], ["C", "8f", 0.0389, 0.172, 0.9434], ["C", "8f", 0.0524, 0.1575, 0.2679], ["C", "8f", 0.1071, 0.2891, 0.3311], ["C", "8f", 0.1074, 0.347, 0.4296], ["C", "8f", 0.1172, 0.1651, 0.7126], ["C", "8f", 0.1528, 0.4724, 0.4788], ["C", "8f", 0.1584, 0.3606, 0.2921], ["C", "8f", 0.2026, 0.4847, 0.3465], ["N", "8f", 0.05, 0.1342, 0.6001], ["N", "8f", 0.118, 0.2003, 0.9912], ["N", "8f", 0.1823, 0.1833, 0.8101], ["N", "8f", 0.1987, 0.4567, 0.9376], ["H", "8f", 0.052, 0.145, 0.189], ["H", "8f", 0.079, 0.298, 0.47], ["H", "8f", 0.08, 0.084, 0.319], ["H", "8f", 0.152, 0.484, 0.039], ["H", "8f", 0.159, 0.32, 0.218], ["H", "8f", 0.244, 0.452, 0.824]]}}, "measured": ["Measured at an unlisted temperature: a = 16.519 Å, b = 9.643 Å, c = 12.942 Å and β = 123.15° (Inorganic Chemistry, 2010; COD 4317026). The relaxed volume is 5.2% smaller. In the measured cell, the relaxed fractional coordinates put the farthest atom 0.38 Å from its measured place."], "notes_on_the_results": {"notes": ["DFT reaches this structure both by itself and after a learned potential has taken the relaxation's first steps. No distortion of lower symmetry was looked for, except any that an order of spins or orbitals brings, so the crystal may be unstable against one.", "Its volume ends 5% smaller and its cell's a ends 9% shorter than in the measured structure from which it began. The calculation leaves out thermal and zero-point expansion.", "The strongest bonds, judged by their lengths, form chains, and the shortest contact between those is H–H at 2.33 Å. Between atoms other than H it is N–N at 3.28 Å.", "No moments survive from a start with parallel spins.", "The band gap is direct, at a point near k = (0, 0.39, 0). The valence bands are as high at the zone-boundary point k = (0.5, 0.5, −0.5), to within 0.01 eV. Here k is in the reciprocal axes of the conventional cell."]}, "run_times": {"relaxation_and_ground_state": ["The learned potential PET-MAD, first guess at the structure, which DFT may not use (74 atoms): 28 s on 4 vCPUs (AMD EPYC).", "r²SCAN+rVV10 single point, 2 runs (74 atoms, spin-polarised): 14 s (15 k-points) and 17 s (16 k-points) on 16 vCPUs (AMD EPYC).", "r²SCAN+rVV10 relaxation, 5 runs (74 atoms): from 10 s (12 k-points, 2 steps) to 52 s (15 k-points, 18 steps) on 16 vCPUs (AMD EPYC), summing to 2.1 min.", "r²SCAN+rVV10 single point with band energies, 2 runs (74 atoms, 15 k-points): 28 s (bands at 49 k-points) and 32 s (bands at 60 k-points) on 16 vCPUs (AMD EPYC).", "Together these used 60 vCPU-minutes."]}}